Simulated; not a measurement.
{"formula": "Rb3(SeO4)2", "space_group": "C2", "property": "effective masses", "method": {"name": "r²SCAN without spin–orbit coupling or phonons, as the bare bands' conductivity masses, averaged over each edge's carriers at 300 K", "program": "The DFT code and BoltzTraP2 26.3.1"}, "notes": ["A carrier's mass is the harmonic mean over directions.", "The distance to the next band is the least at one k-point, among the states within 0.1 eV of the edge.", "A density-of-states mass is that of one band with both spins which would hold as many carriers.", "The moments are held in their order, which a real crystal may have lost at 300 K. Another order, even of nearly the same energy, can halve or double a heavy mass.", "Values are capped at 50 mₑ. A heavier mass is only rough, and the interpolation's noise can make it far too light.", "Coordinates of k are in the reciprocal axes of the conventional cell.", "The remaining notes are on the crystal's structure and ground state.", "Where the moments lie on non-metals, the gap in r²SCAN can be far narrower than a hybrid functional's.", "r²SCAN can choose the wrong magnetic order, or give one to a crystal that really has none."], "caution": "Some of these results are doubtful; see the notes after them.", "structure": {"cell": {"a": 10.67, "b": 6.144, "c": 7.902, "beta": 114.57}, "sites": [["Rb", "2a", 0, 0, 0], ["Rb", "4c", 0.2151, 0.9797, 0.6216], ["Se", "4c", 0.1014, 0.4861, 0.7654], ["O", "4c", 0.0062, 0.7055, 0.7135], ["O", "4c", -0.0021, 0.2708, 0.3514], ["O", "4c", 0.1536, 0.4134, 0.9832], ["O", "4c", 0.2295, 0.5046, 0.7035]], "relaxed_in": "r²SCAN", "starting_structure": "a calculated one from the Materials Project"}, "values": {"electron_mass_mₑ": "over 50", "electron_masses_by_direction_mₑ": {"at 6° from a": "over 50", "along b": "over 50", "at 6° from the normal to the ab plane": "over 50"}, "electron_density_of_states_mass_mₑ": 17, "effective_density_of_conduction_states_at_300_K_per_cm3": 1.8e+21, "conduction_bottom_at": "zone-boundary point k = (1, 0, 0)", "distance_to_the_next_conduction_band_of_its_spin_eV": 3.64, "distance_to_the_conduction_bottom_of_the_other_spin_eV": 3.6, "hole_mass_mₑ": 19, "hole_masses_by_direction_mₑ": {"at 13° from [10−1]": 9.9, "at 5° from [101]": 23, "along b": "over 50"}, "hole_density_of_states_mass_mₑ": 8.0, "effective_density_of_valence_states_at_300_K_per_cm3": 5.7e+20, "valence_top_at": "zone-boundary point k = (0, 0, 0.5)", "distance_to_the_next_valence_band_of_its_spin_eV": 0.01, "distance_to_the_valence_top_of_the_other_spin_eV": 0.09}, "ground_state": {"method": "r²SCAN", "program": "dft", "energy_above_hull_meV_per_atom": 69, "magnetic_order": "ferromagnetic", "kind_of_order_is_decided_in_this_method": false}, "notes_on_the_results": {"notes": ["Electrons, whose edge lies at the zone-boundary point k = (1, 0, 0): 100 mₑ at 6° from a, 150 along b and 330 at 6° from the normal to the ab plane, with a harmonic mean of 150. Their density-of-states mass, that of one band with both spins which would hold as many carriers as all their valleys do, is 17.2 mₑ. At the edge's own wavevector, the next band of its spin lies 4.94 eV higher. Among the states within 0.1 eV of the edge, that vertical distance falls to about 3.64 eV. The other spin's edge lies about 3.60 eV higher.", "Holes, whose edge lies at the zone-boundary point k = (0, 0, 0.5): 9.88 mₑ at 13° from [10−1], 23.3 at 5° from [101] and 64 along b, with a harmonic mean of 18.8. Their density-of-states mass, that of one band with both spins which would hold as many carriers as all their valleys do, is 8.00 mₑ. At the edge's own wavevector, the next band of its spin lies 0.10 eV lower. Among the states within 0.1 eV of the edge, that vertical distance falls to about 0.01 eV. The other spin's edge lies about 0.09 eV lower.", "The gap of these bands, 1.07 eV, is well under HSE06's, 2.10, so their edges may be other states than the real ones, or have other shapes.", "The remaining notes are on the crystal's structure and ground state.", "The crystal's relaxation moved far from the starting structure.", "Another structure of this formula, one from the Materials Project in space group C2/m, lies 7 meV per atom below the crystal.", "The magnetic order is undecided, since the lowest states are too close to rank with confidence."], "on_the_method": {"known_error": "We have no test on magnets or on bands as narrow as its electrons' and holes', whose masses depend strongly on the functional, and whose real carriers often hop as small polarons."}}, "run_times": {"this_property": ["r²SCAN single point with band energies, 4 runs (13 atoms, 180 k-points, spin-polarised): from 38 s (bands at 170 k-points) to 2.0 min (bands at 320 k-points) on 16 vCPUs (Intel Xeon), summing to 4.3 min.", "BoltzTraP2, band interpolation and Boltzmann transport (13 atoms, 11 bands, 202 irreducible k-points): 6 s on 4 vCPUs (AMD EPYC).", "Together these used 69 vCPU-minutes."]}}